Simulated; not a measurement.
{"formula": "BaMg2Ag", "space_group": "Cmcm", "property": "electric field gradients and quadrupole couplings", "method": {"name": "r²SCAN", "program": "dft", "known_error": "In our tests on 74 crystals, 83 quadrupole couplings of various elements lay typically 10% from the measured ones, and within 25% four times in five, though small ones can be far off."}, "notes": ["The gradients are for atoms at rest. Vzz is the tensor's principal value of largest size. A coupling is the size of eQVzz/h, for the isotope's tabulated quadrupole moment Q (Stone, IAEA, INDC(NDS)-0833, 2021)."], "caution": "Some of these results are doubtful; see the notes after them.", "structure": {"cell": {"a": 4.65, "b": 11.877, "c": 8.538}, "sites": [["Ba", "4c", 0, 0.0494, 0.25], ["Mg", "8f", 0, 0.3305, 0.0604], ["Ag", "4c", 0, 0.7723, 0.25]], "relaxed_in": "r²SCAN", "starting_structure": "a calculated one from the Alexandria database"}, "values": {"sites": {"Ba": {"Vzz_1e21_V_per_m2": 4.84, "asymmetry": 0.07, "isotope": "137Ba", "quadrupole_coupling_size_MHz": 27.6, "highest_NQR_line_MHz": 13.8}, "Mg": {"Vzz_1e21_V_per_m2": 0.94, "asymmetry": 0.71, "Vzz_axis": "at 70° to its shortest bond (to Ag)", "isotope": "25Mg", "quadrupole_coupling_size_MHz": 4.52, "highest_NQR_line_MHz": 1.26}, "Ag": {"Vzz_1e21_V_per_m2": 11.1, "asymmetry": 0.47}}}, "ground_state": {"method": "r²SCAN", "program": "dft", "energy_above_hull_meV_per_atom": 0, "magnetic_order": "none"}, "notes_on_the_results": {"notes": ["At Ba and Ag, a coarser mesh of k-points may change the gradient by up to a quarter, or by 0.04 × 10²¹ V/m² where it is small."]}, "run_times": {"this_property": ["r²SCAN single point with electric field gradients, 2 runs (8 atoms): 11 s (800 k-points) and 31 s (1,728 k-points) on 16 vCPUs."]}}